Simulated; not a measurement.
{"formula": "Ca4SbTe2I", "space_group": "I4/mmm", "property": "Bader charges", "method": {"name": "r²SCAN+rVV10, with Bader's analysis of the density", "program": "our DFT code", "known_error": "In our tests on over 100 crystals, our DFT code's and VASP's mean charges of an element differed by 0.01 e in the median, and by about 0.3 e at most, in perchlorates, where our DFT code's match a calculation with all the electrons."}, "notes": ["A Bader charge is not an oxidation state: in a salt it's usually smaller, and in an alloy it also counts how the atoms share the space.", "Our own script averages the atoms' charges, and gives any maximum of the density on a bond between two like atoms of a non-metal or metalloid to those atoms.", "The values leave out spin–orbit coupling.", "The remaining notes are on the crystal's structure and ground state.", "The gap in r²SCAN+rVV10 is typically 20 to 30% too narrow, by our tests.", "With spin–orbit coupling a gap in r²SCAN+rVV10 is usually too narrow, so it needn't be nearer the real one than the gap without."], "structure": {"cell": {"a": 6.35, "c": 12.904}, "sites": [["Ca", "4c", 0, 0.5, 0], ["Ca", "4e", 0, 0, 0.234], ["Sb", "2a", 0, 0, 0], ["Te", "4d", 0, 0.5, 0.25], ["I", "2b", 0, 0, 0.5]], "relaxed_in": "r²SCAN+rVV10", "starting_structure": "a calculated one from the Alexandria database"}, "values": {"mean_charges_e": {"Ca": 1.46, "Sb": -1.97, "Te": -1.5, "I": -0.88}, "mean_basin_volumes_Å3": {"Ca": 15.1, "Sb": 52.7, "Te": 50.4, "I": 46.4}}, "ground_state": {"method": "r²SCAN+rVV10", "program": "our DFT code", "energy_above_hull_meV_per_atom": 14, "magnetic_order": "none"}, "run_times": {"this_property": ["Our DFT code, r²SCAN+rVV10 single point with Bader charges (8 atoms, 147 k-points): 43 s on 4 vCPUs (Intel Xeon)."]}}